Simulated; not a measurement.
{"formula": "Mn2NiGe", "space_group": "F-43m", "property": "orbital make-up of the electronic states", "method": {"name": "r²SCAN, with Löwdin's projections of the states", "program": "our DFT code", "known_error": "In our tests on 61 crystals, our DFT code and VASP agreed within 0.05 eV on a centre and 1 point on a share nine times in ten, but another choice of orbitals often changes a share by 10 to 60% of itself, and typically moves a centre by 0.1 eV, or by 0.3 for an early metal's d and 0.7 for a metal's p."}, "notes": ["Our DFT code projects the states on free atoms' orbitals, made orthogonal by Löwdin's method, and our own script averages over energy, so counts and shares are approximate.", "A shell's centre is the mean energy of the middle 80% of its filled states, over all its element's atoms, and its marks are the means around their 10% and 90% points. Its count includes its share of the bonds, so a formally empty shell has one too.", "Energies are from the Fermi level, and states are counted down to −12 eV, or −17 for Ge 4s and Ge 4p. A shell may have gaps between its marks, so its centre is a mean and needn't be a level. Weight in a distant band can pull a mark far out, and the centre too.", "Densities of states are of both spins, and are converged to about 5%, except beside narrow peaks and in dips. Those at the Fermi level are averaged over about 0.1 eV, so beside a steep edge they take in its tail.", "The rest of the states lies in shells that aren't named, such as most elements' outer s, or in no orbital, as between the atoms. Most metals' empty p shells aren't projected on, so their neighbours' counts and shares take in part of that weight.", "The remaining notes are on the crystal's structure and ground state.", "r²SCAN can give a metal moments that are too large, or that the real one lacks, and can choose the wrong order.", "r²SCAN's large moments on Mn made several metals' volumes over 5% too large in our tests."], "structure": {"cell": {"a": 5.91}, "sites": [["Mn", "4a", 0, 0, 0], ["Mn", "4c", 0.25, 0.25, 0.25], ["Ni", "4b", 0.5, 0.5, 0.5], ["Ge", "4d", 0.75, 0.75, 0.75]], "relaxed_in": "r²SCAN", "starting_structure": "a calculated one from the Open Quantum Materials Database"}, "values": {"filled_shells": {"Mn 3d": {"electrons_per_atom": 5.7, "centre_eV": -3.28, "lower_mark_eV": -5.0, "upper_mark_eV": -1.1}, "Ni 3d": {"electrons_per_atom": 8.9, "centre_eV": -2.11, "lower_mark_eV": -3.9, "upper_mark_eV": -0.9}, "Ge 4s": {"electrons_per_atom": 1.5, "centre_eV": -9.99, "lower_mark_eV": -11.3, "upper_mark_eV": -4.4}, "Ge 4p": {"electrons_per_atom": 3.5, "centre_eV": -4.41, "lower_mark_eV": -6.7, "upper_mark_eV": -1.1}}, "states_at_the_fermi_level_per_eV_per_atom": 0.52, "mean_states_per_eV_per_atom_in_ranges_from_the_fermi_level": {"−1.5 to 0 eV": 0.7, "−0.3 to 0 eV": 0.55, "0 to 0.3 eV": 0.52, "0 to 1.5 eV": 0.68}, "shares_at_the_fermi_level_percent": {"Mn 3d": 53, "Ni 3d": 25, "Ge 4p": 12, "Ge 4s": 1, "the rest": 10}, "states_at_the_fermi_level_per_eV_per_atom_of_its_element": {"Mn 3d": 0.55, "Ni 3d": 0.52, "Ge 4s": 0.026, "Ge 4p": 0.25}}, "ground_state": {"method": "r²SCAN", "program": "our DFT code", "energy_above_hull_meV_per_atom": 77, "magnetic_order": "ferrimagnetic"}, "notes_on_the_results": {"notes": ["Within 1.5 eV of the Fermi level the density of states, per eV and atom and averaged over about 0.1 eV, is highest (1.06) at +1.00 eV. Within 1.5 eV of the Fermi level it is lowest (0.42) at +0.55 eV."]}, "run_times": {"this_property": ["Our DFT code, r²SCAN single point with density of states (4 atoms, 10×10×10 k-mesh, 19×19×19 k-mesh for the density of states, spin-polarised): 55 s on 4 vCPUs (Intel Xeon)."]}}